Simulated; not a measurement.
{"formula": "Ca2V2O7(O2)", "space_group": "C2/c", "property": "surface energy and band edges", "of": {"face": "(1 1 -1)", "termination": "Ca, with 2 O at 0.51 Å beneath it as cut"}, "method": {"name": "r²SCAN on a slab, with HSE06 for the band edges that are marked so", "program": "dft", "known_error": "Magnets with a gap are untested, and on ten faces of other crystals ionisation energies were on average 0.8 eV too low in r²SCAN and 0.4 eV off in HSE06, and up to 1.7 and 1.1 too low."}, "notes": ["The slab was started in the crystal's magnetic order, and no other was tried at the face.", "The band edges are the crystal's own, and leave out the face's states in the gap.", "The moments are sizes, for each element's outermost atoms, however deep those lie. Each is within a sphere whose radius is about 0.4 of its atom's shortest bond, so a change in that bond at the face changes the value by that alone.", "The cut parts a slightly buckled plane of atoms, and a face that ends in the whole plane can have very different values.", "The slab's atoms weren't shaken in DFT, so any distortion that orders the orbitals at the face may have been missed. In our tests with a U on six faces whose ions have a choice of orbitals, shaking lowered two surface energies, by 12 and 23%.", "The slab is bare and stoichiometric. A learned potential (PET-OMat) chose its cut and starting positions, from which r²SCAN relaxed it, with its middle held. A reconstruction may have been missed.", "The remaining notes are on the crystal's structure and ground state.", "Where the moments lie on non-metals, the gap in r²SCAN can be far narrower than a hybrid functional's.", "r²SCAN can choose the wrong magnetic order, or give one to a crystal that really has none."], "caution": "The crystal's structure or ground state is in some doubt; see the notes after the results.", "structure": {"cell": {"a": 15.507, "b": 6.539, "c": 8.465, "beta": 114.43}, "sites": [["Ca", "8f", 0.2262, 0.0899, 0.298], ["V", "8f", 0.1206, 0.3845, 0.8524], ["O", "4e", 0, 0.5373, 0.25], ["O", "8f", 0.0368, 0.0988, 0.314], ["O", "8f", 0.1459, 0.2813, 0.0459], ["O", "8f", 0.1484, 0.2214, 0.7256], ["O", "8f", 0.2002, 0.4194, 0.3922]], "relaxed_in": "r²SCAN", "starting_structure": "a calculated one from the Alexandria database", "slab": {"atoms": 104, "thickness_A": 20.6, "surface_cell": {"a": 8.41, "b": 9.39, "gamma": 73.6}}}, "values": {"surface_energy_J_per_m2": 0.51, "ionisation_energy_eV": 5.97, "electron_affinity_eV": 3.36, "ionisation_energy_hse06_eV": 6.71, "electron_affinity_hse06_eV": 2.61, "gap_at_face_eV": 2.18, "filled_surface_states_above_valence_top_eV": 0.19, "empty_surface_states_below_conduction_bottom_eV": 0.24, "tensile_surface_stress_averaged_over_directions_N_per_m": 0.3, "outer_atoms_move_out_from_slab_middle_A": {"Ca": -0.33}, "moment_within_spheres_of_topmost_atoms_μB": {"O": {"least": 0, "greatest": 0.54}}, "their_moment_within_spheres_in_the_crystal_μB": {"O": {"least": 0.01, "greatest": 0.57}}}, "ground_state": {"method": "r²SCAN", "program": "dft", "energy_above_hull_meV_per_atom": 33, "magnetic_order": "antiferromagnetic", "kind_of_order_is_decided_in_this_method": false}, "notes_on_the_results": {"notes": ["The cut breaks 10.6 Ca–O (2.32 to 2.75 Å) bonds per nm², besides 2.6 Ca–O (3.00 Å) contacts, for the two new faces together.", "The remaining notes are on the crystal's structure and ground state.", "The magnetic order is undecided, since the lowest states are too close to rank with confidence.", "The gap depends on the order: in r²SCAN and on the same k-points, another state, with a net moment of 2.0 μB per formula unit, has a gap that is 0.05 eV narrower."]}, "run_times": {"this_property": ["The learned potential PET-OMat, first guess at the structure, which DFT may not use (26 atoms): 8 s on 4 vCPUs (Intel Xeon).", "The learned potential PET-OMat, screening and relaxations of candidate slabs, 4 runs: from 2.7 min (at most 96 atoms, 1 face) to 16 min (at most 96 atoms, 12 faces) on 16 vCPUs, summing to 33 min.", "r²SCAN relaxation in a fixed cell, 6 runs (spin-polarised, cell with vacuum): from 1.9 min (52 atoms, 4 k-points, 14 steps) to 3.0 min (104 atoms, 4 k-points, 7 steps) on 16 vCPUs (AMD EPYC), summing to 14 min.", "r²SCAN single point, 12 runs (spin-polarised): from 29 s (52 atoms, 4 k-points, cell with vacuum) to 2.7 min (104 atoms, 9 k-points, cell with vacuum) on 16 vCPUs (AMD EPYC), summing to 14 min.", "r²SCAN single point with band energies, 4 runs (spin-polarised): from 19 s (26 atoms, 30 k-points, bands at 1 k-point) to 4.8 min (104 atoms, 9 k-points, bands at 17 k-points, cell with vacuum) on 16 vCPUs (AMD EPYC), summing to 13 min.", "HSE06 single point with band energies (26 atoms, 30 k-points, bands at 2 k-points, spin-polarised): 2.2 min on 16 vCPUs (AMD EPYC).", "HSE06 single point, 2 runs (52 atoms, 4 k-points, spin-polarised, cell with vacuum): 31 to 39 min each on 16 vCPUs (AMD EPYC).", "HSE06 single point (78 atoms, 4 k-points, spin-polarised, cell with vacuum): 73 min on 32 vCPUs (AMD EPYC).", "Together these used 78 vCPU-hours.", "These runs were for 3 cuts of its faces together."]}}